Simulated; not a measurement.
{"series": "added O (2 for each (1×1) cell), on H-ended (100) faces of the class: group IV", "what_changes": "the material, and with it the slab's cell and thickness", "about": "These values are gathered from the members' own records, and the series may have further members that aren't given here. A pair of members is compared in the methods that have both. The methods disagree on it if two put it in opposite orders, each by more than any stated margin, and it's otherwise too close to tell if one is within that margin. Signs are counted likewise. A percentage is null where the mean size is within the margin. Agreement between methods doesn't show that they're right.", "quantities": [{"quantity": "the mean energy of 1/2 O₂(g) → O(surface), in eV", "methods_and_checks": ["r²SCAN+rVV10, on the lowest structures that a search on learned potentials and DFT's relaxations found. A mean or a change counts from the starting surface. RPBE, rev-vdW-DF2 and HSE06 are single points on the r²SCAN+rVV10 structures and lattice, and of those only rev-vdW-DF2 has dispersion. The cell keeps the untreated lattice, so a modified layer can be strained. Energies have no zero-point, thermal or spin–orbit terms, and none is a barrier. Against measurements, r²SCAN+rVV10 overbound atoms on metals by a mean 12% of their bonds (28% for halogens), where RPBE erred by 5%, and its shifts of levels were off by 38%. Both missed our marks. No binding energy was checked on a semiconductor."], "members": [{"member": "Ge(100)-(2×1), with one H on each dimer atom, at 12.5 per nm²", "note": "Back bonds broken in the cell: 12. Added atoms that lie beneath a neighbour: 2. Atoms other than H, N, O, S and halogens that lie over 1.2 Å from the starting places that they best match: 8 Ge (up to 2.5 Å). With so many moved, another matching of the atoms could give far fewer broken and new bonds. New bonds among the surface's own atoms: 4 Ge–Ge.", "r²SCAN+rVV10": -2.74, "RPBE": -2.35, "rev-vdW-DF2": -2.64, "HSE06": -2.62}, {"member": "Si₀.₅Ge₀.₅(100)-(2×1), with one H on each dimer atom, at 13.1 per nm²", "note": "Back bonds broken in the cell: 19. Added atoms that lie beneath a neighbour: 8. Atoms other than H, N, O, S and halogens that lie over 1.2 Å from the starting places that they best match: 2 Ge (up to 3.5 Å) and 4 Si (up to 3.3 Å; 3 lifted by over 1.5 Å, and at most 2.8). New bonds among the surface's own atoms: 2 Ge–Si and 2 Ge–Ge.", "r²SCAN+rVV10": -3.97, "RPBE": -3.37, "rev-vdW-DF2": -3.79, "HSE06": -3.78}], "agreement": {"margin": 0.03, "all methods": {"on_each_member's_sign": {"agree": 2, "disagree": 0}, "on_each_pair's_order": {"agree": 1, "disagree": 0}}, "RPBE against r²SCAN+rVV10": {"on_each_member's_sign": {"agree": 2, "disagree": 0}, "on_each_pair's_order": {"agree": 1, "disagree": 0}, "mean_difference": 0.495, "mean_absolute_difference_as_percent_of_the_mean_size": 14.8, "mean_absolute_difference_in_changes_between_members_as_percent_of_their_mean_size": 17.1}, "rev-vdW-DF2 against r²SCAN+rVV10": {"on_each_member's_sign": {"agree": 2, "disagree": 0}, "on_each_pair's_order": {"agree": 1, "disagree": 0}, "mean_difference": 0.14, "mean_absolute_difference_as_percent_of_the_mean_size": 4.2, "mean_absolute_difference_in_changes_between_members_as_percent_of_their_mean_size": 6.5}, "HSE06 against r²SCAN+rVV10": {"on_each_member's_sign": {"agree": 2, "disagree": 0}, "on_each_pair's_order": {"agree": 1, "disagree": 0}, "mean_difference": 0.155, "mean_absolute_difference_as_percent_of_the_mean_size": 4.6, "mean_absolute_difference_in_changes_between_members_as_percent_of_their_mean_size": 5.7}}}, {"quantity": "the rise of the vacuum level over the slab's inside, in eV", "methods_and_checks": ["r²SCAN+rVV10, on the lowest structures that a search on learned potentials and DFT's relaxations found. A mean or a change counts from the starting surface. RPBE, rev-vdW-DF2 and HSE06 are single points on the r²SCAN+rVV10 structures and lattice, and of those only rev-vdW-DF2 has dispersion. The cell keeps the untreated lattice, so a modified layer can be strained. Energies have no zero-point, thermal or spin–orbit terms, and none is a barrier. Against measurements, r²SCAN+rVV10 overbound atoms on metals by a mean 12% of their bonds (28% for halogens), where RPBE erred by 5%, and its shifts of levels were off by 38%. Both missed our marks. No binding energy was checked on a semiconductor. A rebuilt layer's shift of levels depends on the structure that its search ended in, which all the methods share. In 76 such layers a second search moved it by a mean 22% (0.24 eV) in r²SCAN+rVV10, and by up to 2 eV, with a change of sign. It moved 78 plain overlayers' shifts by a mean 4%, and seven of those by 0.05 to 0.5 eV."], "members": [{"member": "Ge(100)-(2×1), with one H on each dimer atom, at 12.5 per nm²", "r²SCAN+rVV10": 1.65, "RPBE": 1.52, "rev-vdW-DF2": 1.62, "HSE06": 1.75}, {"member": "Si₀.₅Ge₀.₅(100)-(2×1), with one H on each dimer atom, at 13.1 per nm²", "r²SCAN+rVV10": 0.42, "RPBE": 0.37, "rev-vdW-DF2": 0.4, "HSE06": 0.48}], "agreement": {"margin": 0.03, "all methods": {"on_each_member's_sign": {"agree": 2, "disagree": 0}, "on_each_pair's_order": {"agree": 1, "disagree": 0}}, "RPBE against r²SCAN+rVV10": {"on_each_member's_sign": {"agree": 2, "disagree": 0}, "on_each_pair's_order": {"agree": 1, "disagree": 0}, "mean_difference": -0.09, "mean_absolute_difference_as_percent_of_the_mean_size": 8.7, "mean_absolute_difference_in_changes_between_members_as_percent_of_their_mean_size": 6.5}, "rev-vdW-DF2 against r²SCAN+rVV10": {"on_each_member's_sign": {"agree": 2, "disagree": 0}, "on_each_pair's_order": {"agree": 1, "disagree": 0}, "mean_difference": -0.025, "mean_absolute_difference_as_percent_of_the_mean_size": 2.4, "mean_absolute_difference_in_changes_between_members_as_percent_of_their_mean_size": 0.8}, "HSE06 against r²SCAN+rVV10": {"on_each_member's_sign": {"agree": 2, "disagree": 0}, "on_each_pair's_order": {"agree": 1, "disagree": 0}, "mean_difference": 0.08, "mean_absolute_difference_as_percent_of_the_mean_size": 7.7, "mean_absolute_difference_in_changes_between_members_as_percent_of_their_mean_size": 3.3}}}]}